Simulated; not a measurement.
{"formula": "Sc3Cu3Bi4", "space_group": "I-43d", "property": "Bader charges", "method": {"name": "r²SCAN, with Bader's analysis of the density", "program": "our DFT code", "known_error": "In our tests on over 100 crystals, our DFT code's and VASP's mean charges of an element differed by 0.01 e in the median, and by about 0.3 e at most, in perchlorates, where our DFT code's match a calculation with all the electrons."}, "notes": ["A Bader charge is not an oxidation state: in a salt it's usually smaller, and in an alloy it also counts how the atoms share the space.", "Our own script averages the atoms' charges, and gives any maximum of the density on a bond between two like atoms of a non-metal or metalloid to those atoms.", "The values leave out spin–orbit coupling.", "The remaining notes are on the crystal's structure and ground state.", "The ground state's band edges weren't searched for again with spin–orbit coupling, so its gap with that may be too wide. The ground state's two gaps alone don't show whether spin–orbit coupling has inverted the bands.", "With spin–orbit coupling a gap in r²SCAN is usually too narrow, unless the bands are inverted, so it needn't be nearer the real one than the gap without."], "caution": "The crystal's structure or ground state is in some doubt; see the notes after the results.", "values": {"mean_charges_e": {"Sc": 1.55, "Cu": -0.59, "Bi": -0.72}, "mean_basin_volumes_Å3": {"Sc": 13.0, "Cu": 17.4, "Bi": 31.2}}, "structure": {"cell": {"a": 9.523}, "sites": [["Sc", "12a", 0.375, 0, 0.25], ["Cu", "12b", 0.875, 0, 0.25], ["Bi", "16c", 0.082, 0.082, 0.082]], "relaxed_in": "r²SCAN", "starting_structure": "a calculated one from the Alexandria database"}, "ground_state": {"method": "r²SCAN", "program": "our DFT code", "energy_above_hull_meV_per_atom": 132, "magnetic_order": "none"}, "notes_on_the_results": {"notes": ["The remaining notes are on the crystal's structure and ground state.", "In r²SCAN, a gap as narrow as this crystal's is often half the real one, or less."]}, "run_times": {"this_property": ["Our DFT code, r²SCAN single point with Bader charges (20 atoms, 5×5×5 k-mesh): 64 s on 4 vCPUs (Intel Xeon)."]}}